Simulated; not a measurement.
{"formula": "KBr7", "space_group": "Cmcm", "property": "electric field gradients and quadrupole couplings", "method": {"name": "r²SCAN+rVV10", "program": "dft", "known_error": "In our tests on 74 crystals, 83 quadrupole couplings of various elements lay typically 10% from the measured ones, and within 25% four times in five, though small ones can be far off."}, "notes": ["The gradients are for atoms at rest. Vzz is the tensor's principal value of largest size. A coupling is the size of eQVzz/h, for the isotope's tabulated quadrupole moment Q (Stone, IAEA, INDC(NDS)-0833, 2021). A site's number counts its element's sites in the structure's order.", "The remaining notes are on the crystal's structure and ground state.", "The gap of a halide in r²SCAN+rVV10 is typically 25 to 35% too narrow, by our tests."], "caution": "The crystal's structure or ground state is in some doubt; see the notes after the results.", "values": {"sites": {"K": {"Vzz_1e21_V_per_m2": -0.28, "asymmetry": 0.17, "isotope": "39K", "quadrupole_coupling_size_MHz": 0.406, "highest_NQR_line_MHz": 0.204}, "Br1": {"Vzz_1e21_V_per_m2": -22.0, "asymmetry": 0.14, "Vzz_axis": "along a", "isotope": "79Br", "quadrupole_coupling_size_MHz": 164, "highest_NQR_line_MHz": 82.4}, "Br2": {"Vzz_1e21_V_per_m2": 86.5, "asymmetry": 0.1, "Vzz_axis": "towards a neighbouring Br", "isotope": "79Br", "quadrupole_coupling_size_MHz": 646, "highest_NQR_line_MHz": 323}, "Br3": {"Vzz_1e21_V_per_m2": 106, "asymmetry": 0.02, "Vzz_axis": "towards a neighbouring Br", "isotope": "79Br", "quadrupole_coupling_size_MHz": 794, "highest_NQR_line_MHz": 397}, "Br4": {"Vzz_1e21_V_per_m2": 107, "asymmetry": 0.03, "Vzz_axis": "towards a neighbouring Br", "isotope": "79Br", "quadrupole_coupling_size_MHz": 797, "highest_NQR_line_MHz": 399}}}, "structure": {"cell": {"a": 6.211, "b": 8.39, "c": 21.206}, "sites": [["K", "4c", 0, 0.1807, 0.25], ["Br", "4c", 0, 0.567, 0.25], ["Br", "8f", 0, -0.0614, 0.6004], ["Br", "8f", 0, 0.177, 0.6629], ["Br", "8f", 0, 0.3635, 0.4948]], "relaxed_in": "r²SCAN+rVV10", "starting_structure": "a calculated one from the Open Quantum Materials Database"}, "ground_state": {"method": "r²SCAN+rVV10", "program": "dft", "energy_above_hull_meV_per_atom": 57, "magnetic_order": "none"}, "notes_on_the_results": {"notes": ["By Löwdin's projections, Br2's p orbital along the axis of Vzz holds 1.21 electrons, and the two across it 1.98 each on average; Br3's p orbital along the axis of Vzz holds 1.08 electrons, and the two across it 1.98 each on average; Br4's p orbital along the axis of Vzz holds 1.06 electrons, and the two across it 1.97 each on average. These counts move charge from anions to cations, so they compare only between sites with like neighbours, and to about 0.03 electron. In our tests such counts followed large changes of a gradient, but not always those of about 10%.", "The remaining notes are on the crystal's structure and ground state.", "The crystal's relaxation moved far from the starting structure."]}, "run_times": {"this_property": ["r²SCAN+rVV10 single point with electric field gradients (16 atoms, 72 k-points): 17 s on 16 vCPUs (Intel Xeon).", "r²SCAN+rVV10 single point (16 atoms, 72 k-points): 16 s on 16 vCPUs (Intel Xeon).", "Together these used 8.8 vCPU-minutes."]}}